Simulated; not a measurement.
{"property": "adsorption energy", "adsorbate": "SiMe3Cl", "adsorbate_name": "chlorotrimethylsilane", "adsorbate_formula": "C3H9ClSi", "surface": "a free monolayer of h-BN", "series": ["Adsorption of trimethylsilyl compounds, Me3SiX, on a free monolayer of h-BN, changing the group X", "Adsorption of the methylchlorosilanes on a free monolayer of h-BN, changing the number of Cl", "Adsorption of SiMe3Cl on layered materials, changing the material"], "definition": "The energy of the slab with one adsorbate, less those of the relaxed clean slab and the free adsorbate, so that a negative one means binding. It has no zero-point, thermal or spin–orbit term.", "method": "Plane-wave PAW DFT, with a dipole correction and Gaussian smearing of 0.01 eV, extrapolated to none. r²SCAN+rVV10 relaxed the slabs at a cutoff of 570 eV with the Γ point. rev-vdW-DF2, RPBE-D3, HSE06-D3 and ωB97M-V are self-consistent single points on those structures, at 510 eV (570 for ωB97M-V). D3 is the dftd3 library's, with zero damping for RPBE and Becke–Johnson damping for HSE06. The free adsorbate is in a box, at Γ, relaxed from a conformer that the learned potential OrbMol chose. The DFT code's cutoffs are the middle of a smooth edge, and its single points have its search for lower electronic states. The slab's runs have no spin, and that with the adsorbate was tested for a magnetic state.", "slab": "The sheet has the bulk crystal's lattice, and one atom is held so that it can't drift. Its cell has 25 B and 25 N, and one adsorbate on one side, which is 0.74 per nm².", "search": "The learned potential PET-MAD with D3 and another learned potential proposed poses from 240 starts and 48 further moves. DFT took a few steps in 10 trials, and went on to relax 4. The search was for the whole molecule, and didn't look for its reactions, whose products may lie much lower. Starts were put in contact, so a barrier may lie between the gas and a structure here.", "known_errors": "Against 9 measured energies of hydrocarbons, N₂ and CO on graphite or graphene, r²SCAN+rVV10 passed our check. It missed them by 0.01 eV on average (3% of their mean), and changes between like cases by 0.02 eV (7%). The other methods' errors in the energies were 6% in rev-vdW-DF2 and 6% in RPBE-D3. None of those adsorbates had Cl or Si, so this case counts as unchecked. In 76 adsorptions of molecules on silicon and, less often, its oxide and nitride, mostly weak ones, the mean differences from our values corrected to CCSD(T) were 8% (0.05 eV) for r²SCAN+rVV10, 10% for rev-vdW-DF2, 12% for ωB97M-V, 15% for RPBE-D3 and 17% for HSE06-D3. In 70 random cases, two searches that were at least as thorough as this one differed by over 0.05 eV in five (by up to 1.2 eV, or about 50%), and in a sixth only one of them found a minimum with the molecule whole. So a lower structure is missed in a few per cent or more. In 25 cases, 1.3 to 2 times the area moved the energy by 0.02 eV on average (1%), and 0.19 at most. In 27 cases on nine crystalline faces, a slab half as thick again moved it by 0.01 eV on average (1%) and 0.08 at most, but on rutile TiO₂(110) the thickness moved it by up to 0.3 eV (12%).", "adsorption_energy_eV": {"r²SCAN+rVV10": -0.34, "rev-vdW-DF2": -0.34, "RPBE-D3": -0.35, "HSE06-D3": -0.41, "ωB97M-V": -0.41}, "agreement": "The 5 functionals agree on the sign. They span 0.07 eV, or 21% of r²SCAN+rVV10's value.", "in_r²SCAN+rVV10": {"geometry": {"about": "A bond here is a distance within 0.4 Å of the sum of two covalent radii, or 0.3 Å with H.", "binding": "No atom of it is within bonding distance of the surface, and it has no ordinary hydrogen bond.", "pair_that_comes_nearest_to_a_bond_ang": {"adsorbate Cl to surface B": 3.54}, "height_of_its_lowest_Cl_over_the_outermost_B_and_N_ang": 3.32, "largest_move_in_the_slab_but_for_H_ang": {"N": 0.03}, "shortest_distance_to_its_periodic_images_ang": 7.64}, "parts_of_the_energy_eV": {"straining_the_slab": 0.0, "straining_the_adsorbate": 0.0, "joining_the_two_in_those_shapes": -0.34}, "rVV10's_term_within_the_whole_eV": -0.24, "bader_charges_e": {"net_on_the_adsorbate's_atoms": 0.0}, "dipole_of_the_free_adsorbate_debye": 2.26, "shift_of_the_vacuum_level_on_adsorption_eV": -0.24, "structure": {"about": "In Å, from the slab's nearest atom, with z along the outward normal.", "cell_ang": [[12.503, 0.0, 0.0], [-6.251, 10.828, 0.0], [0.0, 0.0, 21.0]], "adsorbate": ["Si 0.15 2.93 4.20", "C 0.36 3.05 6.04", "H -0.49 2.59 6.56", "H 1.27 2.53 6.37", "H 0.43 4.09 6.37", "C 0.11 1.16 3.63", "H -0.74 0.63 4.07", "H 0.01 1.10 2.54", "H 1.02 0.63 3.91", "C -1.35 3.87 3.63", "H -1.46 3.80 2.54", "H -2.26 3.46 4.08", "H -1.28 4.92 3.90", "Cl 1.82 3.83 3.33"], "nearest_atoms_of_the_slab": ["N 0.00 0.00 0.00", "N -2.50 4.33 0.00", "B -1.25 5.05 0.00", "B 1.25 0.72 0.00", "B -1.25 0.72 0.00", "B -2.50 2.89 0.00", "N 0.00 4.33 -0.01", "N -1.25 2.16 0.00", "N 1.25 2.16 -0.01", "B 0.00 2.89 -0.01", "N 2.50 4.33 -0.03", "B 2.50 2.89 -0.01", "B 0.00 -1.45 0.01", "B 1.25 5.05 -0.01", "B -3.75 5.05 0.02", "N -1.25 6.50 0.01", "N 2.50 0.00 0.01", "N -2.50 0.00 0.02", "N -3.75 2.16 0.02"]}}, "orbital_levels_from_the_vacuum_eV": {"about": "A thin slab's edges differ from a thick crystal's, and may be those of either face. An empty level within 1.2 eV of the vacuum is left out.", "r²SCAN+rVV10": {"clean_slab_over_the_whole_zone": {"highest_filled": -6.03}, "free_adsorbate": {"highest_filled": -7.3}, "clean_slab_on_the_mesh": {"highest_filled": -6.44}, "with_the_adsorbate_on_the_mesh": {"highest_filled": -6.18, "shares_of_those_on_the_adsorbate": [0.0]}}, "HSE06": {"clean_slab_over_the_whole_zone": {"highest_filled": -6.57}, "free_adsorbate": {"highest_filled": -7.95}, "clean_slab_on_the_mesh": {"highest_filled": -7.0}, "with_the_adsorbate_on_the_mesh": {"highest_filled": -6.76, "shares_of_those_on_the_adsorbate": [0.0]}}}, "runs_below": "They are those on the slab with its adsorbate, and any that ran out of memory. The references' had like inputs, and are left out with their warnings. The first steps were stopped after six on purpose, which the DFT code can call a failure.", "run_times": ["relaxations with a learned potential, and not DFT (64 atoms): 25 s on one shared H100.", "search for poses with the learned potential PET-MAD-S 1.6.0 and D3 (64 atoms): 853 s on 16 vCPUs (AMD EPYC).", "r²SCAN+rVV10 first steps from several poses in the DFT code, 3 runs (64 atoms): 106 to 209 s each on 8 vCPUs (AMD EPYC).", "r²SCAN+rVV10 relaxation, 3 runs (64 atoms): 24 to 27 s each on 8 vCPUs (AMD EPYC).", "r²SCAN+rVV10 single point, 2 runs (64 atoms): 89 to 156 s each on 8 vCPUs (Intel Xeon).", "rev-vdW-DF2 and RPBE single points (64 atoms): 33 s on 8 vCPUs (AMD EPYC).", "HSE06 single point (64 atoms): 10 s on one H200.", "ωB97M-V single point (64 atoms): 20 s on one H100."]}